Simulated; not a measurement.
{"formula": "Sr2Rh5Ge4", "space_group": "Fmmm", "property": "orbital make-up of the electronic states", "method": {"name": "r²SCAN, with Löwdin's projections of the states", "program": "our DFT code", "known_error": "In our tests on 61 crystals, our DFT code and VASP agreed within 0.05 eV on a centre and 1 point on a share nine times in ten, but another choice of orbitals often changes a share by 10 to 60% of itself, and typically moves a centre by 0.1 eV, or by 0.3 for an early metal's d and 0.7 for a metal's p."}, "notes": ["Our DFT code projects the states on free atoms' orbitals, made orthogonal by Löwdin's method, and our own script averages over energy, so counts and shares are approximate.", "A shell's centre is the mean energy of the middle 80% of its filled states, over all its element's atoms, and its marks are the means around their 10% and 90% points. Its count includes its share of the bonds, so a formally empty shell has one too.", "Energies are from the Fermi level, and states are counted down to −12 eV, or −17 for Ge 4s and Ge 4p. A shell may have gaps between its marks, so its centre is a mean and needn't be a level. Weight in a distant band can pull a mark far out, and the centre too.", "Densities of states are of both spins, and are converged to about 5%, except beside narrow peaks and in dips. Those at the Fermi level are averaged over about 0.1 eV, so beside a steep edge they take in its tail.", "The rest of the states lies in shells that aren't named, such as most elements' outer s, or in no orbital, as between the atoms. Most metals' empty p shells aren't projected on, so their neighbours' counts and shares take in part of that weight.", "The empty d shell of Sr is projected on for the shares, and not for the counts.", "The d shell of Sr is wide enough to take in part of the neighbours' states, so its weight at the Fermi level can be too high."], "values": {"filled_shells": {"Rh 4d": {"electrons_per_atom": 8.5, "centre_eV": -2.78, "lower_mark_eV": -4.9, "upper_mark_eV": -1.3}, "Ge 4s": {"electrons_per_atom": 1.5, "centre_eV": -9.41, "lower_mark_eV": -10.6, "upper_mark_eV": -4.9}, "Ge 4p": {"electrons_per_atom": 2.8, "centre_eV": -3.76, "lower_mark_eV": -5.6, "upper_mark_eV": -1.1}}, "states_at_the_fermi_level_per_eV_per_atom": 0.5, "mean_states_per_eV_per_atom_in_ranges_from_the_fermi_level": {"−1.5 to 0 eV": 0.58, "−0.3 to 0 eV": 0.31, "0 to 0.3 eV": 0.47, "0 to 1.5 eV": 0.52}, "shares_at_the_fermi_level_percent": {"Rh 4d": 46, "Ge 4p": 28, "Sr 4d": 11, "Ge 4s": 4, "the rest": 10}, "states_at_the_fermi_level_per_eV_per_atom_of_its_element": {"Sr 4d": 0.31, "Rh 4d": 0.5, "Ge 4s": 0.06, "Ge 4p": 0.39}}, "structure": {"cell": {"a": 5.787, "b": 10.108, "c": 14.215}, "sites": [["Sr", "8i", 0, 0, 0.3703], ["Rh", "4a", 0, 0, 0], ["Rh", "8e", 0.25, 0.25, 0], ["Rh", "8f", 0.25, 0.25, 0.25], ["Ge", "16m", 0, 0.1614, 0.1284]], "relaxed_in": "r²SCAN", "starting_structure": "a calculated one from the Alexandria database"}, "ground_state": {"method": "r²SCAN", "program": "our DFT code", "energy_above_hull_meV_per_atom": 46, "magnetic_order": "none"}, "notes_on_the_results": {"notes": ["Within 1.5 eV of the Fermi level the density of states, per eV and atom and averaged over about 0.1 eV, is highest (1.36) at −1.45 eV. Within 1.5 eV of the Fermi level it is lowest (0.23) at −0.25 eV."]}, "run_times": {"this_property": ["Our DFT code, r²SCAN single point with density of states, 2 runs (11 atoms, 8×8×8 k-mesh, 14×14×14 k-mesh for the density of states): 53 to 80 s each on 16 vCPUs.", "Of these, the runs added for the analysis of the shells (methods run: r²SCAN) used 14 vCPU-minutes.", "Of these, the runs added for the analysis of the Fermi level (methods run: r²SCAN) used 21 vCPU-minutes.", "A calculation may also rest on runs that weren't added for it."]}}